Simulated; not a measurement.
{"formula": "Cs2CeS2Br2", "space_group": "I4/mmm", "property": "band gap", "method": {"name": "HSE06, without phonons or spin–orbit coupling, but for the values that name the coupling", "program": "dft", "known_error": "In our three tests on gaps that end in an empty f level, HSE06 without spin–orbit coupling lay 0 to 1.1 eV above the measured optical gap."}, "notes": ["The change that spin–orbit coupling makes to the gap is from HSE06 made self-consistent with it.", "Coordinates of k are in the reciprocal axes of the conventional cell.", "The remaining notes are on the crystal's structure and ground state.", "r²SCAN leaves the 4f electron of trivalent Ce at the Fermi level, which can make an insulator a metal. A partly filled 4f shell has several states in r²SCAN, and a calculation can end in one that is up to 0.1 eV per atom above the lowest."], "caution": "The crystal's structure or ground state is in some doubt; see the notes after the results.", "values": {"band_gap_eV": 1.33, "gap_type": "direct", "valence_top_at": "zone-boundary point k = (0.5, 0.5, 0)", "conduction_bottom_at": "zone-boundary point k = (0.5, 0.5, 0)", "least_direct_gap_eV": 1.33, "band_gap_with_spin_orbit_eV": 1.16, "least_direct_gap_with_spin_orbit_eV": 1.16}, "structure": {"cell": {"a": 5.318, "c": 18.07}, "sites": [["Cs", "4e", 0, 0, 0.3627], ["Ce", "2a", 0, 0, 0], ["S", "4c", 0, 0.5, 0], ["Br", "4e", 0, 0, 0.1619]], "relaxed_in": "r²SCAN+rVV10", "starting_structure": "a calculated one from the Alexandria database"}, "ground_state": {"method": "r²SCAN+rVV10", "program": "dft", "energy_above_hull_meV_per_atom": 90, "band_gap_eV": 0.62, "magnetic_order": "none"}, "notes_on_the_results": {"notes": ["The valence bands are as high at the zone-boundary point k = (0.5, 0.5, 0.5), to within 0.01 eV.", "The remaining notes are on the crystal's structure and ground state.", "Its Ce comes out tetravalent, with no moment, which is doubtful in a compound without N, O, F or Cl: in our tests Ce was trivalent in all 30 such compounds that had a gap and a measured structure, though most of their formulas ask for that. So the real crystal, if it exists, may have moments on Ce, and then a narrower gap or none, whatever the method's usual error."]}, "run_times": {"this_property": ["HSE06 single point with band energies, 2 runs (7 atoms): 2.0 min (75 k-points, bands at 4 k-points) and 3.0 min (32 k-points, bands at 2 k-points) on 16 vCPUs (Intel Xeon).", "r²SCAN+SOC single point with band energies (7 atoms, 75 k-points, with a search for the band edges over many further k-points): 9 s on 16 vCPUs (Intel Xeon).", "HSE06+SOC single point with band energies (7 atoms, 32 k-points, bands at 2 k-points): 7.8 min on 16 vCPUs (AMD EPYC).", "r²SCAN single point, 2 runs (7 atoms): 8 s (36 k-points) and 10 s (147 k-points) on 4 vCPUs (Intel Xeon).", "r²SCAN single point with band energies, 2 runs (7 atoms, 100 k-points): 9 s (bands at 7 k-points) and 15 s (bands at 55 k-points) on 4 vCPUs (Intel Xeon).", "Together these used 3.5 vCPU-hours."]}}